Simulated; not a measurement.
{"formula": "LaNbO4", "space_group": "I4_1/a", "property": "point defect", "of": {"defect": "W on Nb's site"}, "method": {"name": "DD-RSH-CAM supercell at one k-point, with the atoms held where r²SCAN left them after a search in PBEsol, and corrected for its size, with a higher spin's energy counted from its closed shell's by a second code", "program": "VASP 6.6.1, with our DFT code for the band gap and the permittivities, our DFT code for the energy of a higher spin against its closed shell, and pydefect 0.10.1 for the correction", "known_error": "Seventeen donors' levels were 0.19 eV from measured ones on average, but the six deeper than 0.1 eV were 0.4 off and the worst 1.7. None of those checks against measurement had a state whose energy was counted from its closed shell's by a second code, as one is here."}, "notes": ["Charges from +1 to −1 were calculated, in a supercell of 60 atoms whose images lie 10.3 Å apart. There, at one mean-value k-point, away from Γ, VASP relaxed eight defect structures with PBEsol, and then, with r²SCAN, the best at each charge that the defect held. A relaxation stops, often at its first step in the second functional, once it is predicted to gain under 4 meV more in the first or 8 meV in the second, and that gain is counted. One that runs out of steps may have up to 50 meV left. The size correction (after Kumagai and Oba) uses a static permittivity of 13.6 to 18.4 by axis.", "VASP then ran DD-RSH-CAM on three of the defect's structures and on the perfect cell, with the atoms held. Those are the states that were stable in r²SCAN or might become so, and the hybrid hasn't tested any other charge. The valence-band top is the perfect cell's highest level, moved by r²SCAN's step from its k-point to the true top, and the gap of 7.0 eV is DD-RSH-CAM's by our DFT code. DD-RSH-CAM's share of exact exchange falls from 100% at short range to 23% at long range, which is the inverse of the crystal's electronic permittivity, and is half way between at 0.3 Å. Where a band edge is made of d levels whose shell isn't full, DD-RSH-CAM's gap can be far too wide: by 1 to 3 eV in the monoxides from MnO to NiO (Liu et al., 2020, J. Phys.: Condens. Matter 32, 015502). In our tests it is 0.7 eV too wide in TiO₂, whose shell is empty, and in LiCoO₂, whose cobalt has no moment, it is 6.5 eV where HSE06 gives 4.2.", "Where W has a partly filled d or f shell, its levels are less sure, since its structures and spins are r²SCAN's, and a hybrid too can misplace such a shell.", "The remaining notes are on the crystal's structure and ground state.", "In a wide-gap oxide of Ti, V, Nb, Ta, Mo or W, the gap in r²SCAN is typically 0 to 15% below the measured edge of absorption, by our tests."], "caution": "Some of these results are doubtful; see the notes after them.", "values": {"host_band_gap_eV": 7.05, "stable_charges": [1, 0, -1], "transition_levels": [{"charges": "+1/0", "above_valence_band_eV": 4.87, "below_conduction_band_eV": 2.18}, {"charges": "0/-1", "above_valence_band_eV": 5.78, "below_conduction_band_eV": 1.27}]}, "structure": {"origin_choice": 2, "cell": {"a": 5.406, "c": 11.625}, "sites": [["La", "4a", 0, 0.25, 0.125], ["Nb", "4b", 0, 0.25, 0.625], ["O", "16f", 0.1609, 0.0067, 0.7109]], "relaxed_in": "r²SCAN", "starting_structure": "a calculated one from the Materials Project"}, "ground_state": {"method": "r²SCAN", "program": "our DFT code", "energy_above_hull_meV_per_atom": 0, "magnetic_order": "none"}, "notes_on_the_results": {"notes": ["As the Fermi level rises through the gap, the defect's charge goes from +1 to 0, then −1. (+1/0) lies 4.87 eV above the valence-band top and 2.18 eV below the conduction-band bottom. (0/−1) lies 5.78 eV above the valence-band top and 1.27 eV below the conduction-band bottom.", "At a charge of +1, it has 4 O at 1.80 Å, where Nb had 4 O at 1.87 Å. At a charge of 0, with one unpaired electron and 86% of the atoms' spin on one W, it has 4 O at 1.86 Å, where Nb had 4 O at 1.87 Å. At a charge of −1, with two unpaired electrons and 76% of the atoms' spin on one W, it has 4 O at 1.93 to 1.99 Å, where Nb had 4 O at 1.87 Å.", "Where a closed shell's last filled and first empty orbitals lay close in energy and were at least partly localised, our DFT code relaxed it in r²SCAN both without spin and as a triplet. For the charge of −1, where they lay 0.29 eV apart, the triplet was then relaxed in VASP too, and there it lies 0.36 eV lower than the closed shell, and so takes its place. Our DFT code then ran DD-RSH-CAM on both spins, each held at its own structure in r²SCAN. The higher spin's energy is VASP's for the closed shell plus our DFT code's difference, and its atoms' spins are our DFT code's, by Hirshfeld's partition. In DD-RSH-CAM the triplet at −1 is 1.11 eV lower than the closed shell, and takes its place. No state with opposed spins and no net moment was sought.", "At a charge of −1, DD-RSH-CAM leaves a force of 1.1 eV/Å, net of any in the perfect cell, on an atom, so that state might gain up to some tenths of an eV by relaxing.", "Each charge's spin was chosen in PBEsol, unless a triplet was run as above, and at a k-point that splits degenerate levels, so a higher one may be the true one. Only the nearest neighbours are listed, so longer bonds may be left out.", "In the study in r²SCAN, the last electron at a charge of −1 is bound hardly more deeply, if at all, than one that traps itself in the perfect crystal, which gains 0.74 eV with its self-interaction avoided. So it may belong or pass to the host, and that charge may not be stable."]}, "run_times": {"this_property": ["Our DFT code, r²SCAN DFPT permittivity and Born charges with their ground state (12 atoms, 75 k-points, further k-points of its own for the field's response): 6 s on 16 vCPUs (AMD EPYC).", "Our DFT code, RPA@r²SCAN dielectric matrix at one q-point with its ground state (12 atoms, 4 k-points, 709 empty bands, 150 eV screening cutoff): 10 s on 16 vCPUs (AMD EPYC).", "Our DFT code, DD-RSH-CAM single point (12 atoms, 32 k-points): 19 s on 16 vCPUs (AMD EPYC).", "Our DFT code, DD-RSH-CAM's screened stand-in single point with band energies (12 atoms, 32 k-points, bands at 4 k-points): 41 s on 16 vCPUs (AMD EPYC).", "Our DFT code, r²SCAN single point (12 atoms, 75 k-points): 7 s on 4 vCPUs (AMD EPYC).", "Our DFT code, HSE06 single point with band energies (12 atoms, 32 k-points, bands at 4 k-points): 38 s on 16 vCPUs (AMD EPYC).", "Our DFT code, r²SCAN single point with band energies (12 atoms, 128 k-points, bands at 4 k-points): 9 s on 4 vCPUs (AMD EPYC).", "Our DFT code, r²SCAN DFPT Γ-point phonons, permittivity and Born charges with their ground state (12 atoms, 75 k-points, further k-points of its own for the field's response): 29 s on 16 vCPUs (AMD EPYC).", "pydefect, finite-size charge corrections, 12 runs: 2 to 4 s each on 4 vCPUs (AMD EPYC), summing to 34 s.", "Our DFT code, r²SCAN relaxation of a supercell's atoms, to compare its spins, 2 runs (60 atoms, 1 k-point): 89 s (6 steps) and 4.6 min (spin-polarised, 7 steps) on 4 vCPUs (Intel Xeon).", "Our DFT code, DD-RSH-CAM single point of a supercell, to compare its spins, 2 runs (60 atoms, 1 k-point): 4.9 min and 13 min (spin-polarised) on 4 vCPUs (Intel Xeon).", "Its runs, timed or not, include those on the perfect crystal, and the semilocal search for the defect's structures."]}}